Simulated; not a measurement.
{"formula": "CaMg2N2", "space_group": "P-3m1", "property": "Seebeck coefficient against doping and temperature", "of": {"carriers": "holes"}, "method": {"name": "Boltzmann equation at a constant relaxation time, on HSE06's bands with spin–orbit coupling, as our own script fitted them to its levels and r²SCAN's", "program": "The DFT code and BoltzTraP2 26.3.1"}, "notes": ["BoltzTraP2 interpolated the bands from 149 k-points that symmetry leaves distinct, and misses further points near the edges by about 2 meV.", "Each mass is that of one parabolic band with as many holes and the same conductivity or Seebeck coefficient.", "The values without an axis are for grains of all orientations side by side.", "While one sign of carrier conducts, the coefficient depends on how the relaxation time changes with energy, and not on its length. The second set of values has scattering in proportion to the density of states, which in doped crystals missed measurements by more, nearly always falling short, and sometimes had the wrong sign.", "Doping only moves the Fermi level in the static crystal's bands, which is crude at 10²¹ per cm³. Phonon drag and polarons are left out, and whether the crystal can be so doped or so heated isn't calculated.", "The remaining notes are on the crystal's structure and ground state.", "The gap in r²SCAN is typically 20 to 30% too narrow, by our tests."], "caution": "Some of these results are doubtful; see the notes after them.", "structure": {"cell": {"a": 3.53, "c": 6.056}, "sites": [["Ca", "1a", 0, 0, 0], ["Mg", "2d", "1/3", "2/3", 0.3598], ["N", "2d", "1/3", "2/3", 0.7331]], "relaxed_in": "r²SCAN", "starting_structure": "a calculated one from the Materials Project"}, "values": {"net_doping_per_cm3": [1e+18, 1e+19, 1e+20, 1e+21], "seebeck_coefficient_microvolt_per_K": {"300 K": [547, 353, 191, 99], "600 K": [711, 513, 324, 166], "900 K": [789, 591, 395, 214]}, "seebeck_coefficient_with_scattering_by_density_of_states_microvolt_per_K": {"300 K": [444, 250, 84, 45], "600 K": [580, 383, 198, 85], "900 K": [669, 471, 279, 126]}, "seebeck_coefficient_by_axis_microvolt_per_K": {"a": {"300 K": [601, 407, 241, 113], "600 K": [754, 556, 362, 182], "900 K": [815, 617, 420, 230]}, "c": {"300 K": [522, 327, 160, 78], "600 K": [669, 472, 284, 140], "900 K": [753, 555, 361, 189]}}, "conductivity_over_relaxation_time_1e18_per_ohm_m_s": {"300 K": [0.028, 0.27, 2.4, 19], "600 K": [0.021, 0.21, 2.0, 19], "900 K": [0.019, 0.19, 1.9, 18]}, "conductivity_over_relaxation_time_by_axis_1e18_per_ohm_m_s": {"a": {"300 K": [0.013, 0.13, 1.4, 17], "600 K": [0.015, 0.16, 1.6, 17], "900 K": [0.016, 0.16, 1.6, 17]}, "c": {"300 K": [0.056, 0.55, 4.4, 24], "600 K": [0.032, 0.32, 3.0, 22], "900 K": [0.024, 0.24, 2.3, 20]}}, "fermi_level_below_the_valence_band_top_eV": {"300 K": [-0.09, -0.03, 0.04, 0.15], "600 K": [-0.27, -0.15, -0.03, 0.13], "900 K": [-0.48, -0.3, -0.12, 0.09]}, "conductivity_mass_in_electron_masses": {"300 K": [1.0, 1.0, 1.2, 1.5], "600 K": [1.3, 1.3, 1.4, 1.5], "900 K": [1.5, 1.5, 1.5, 1.6]}, "seebeck_mass_in_electron_masses": {"300 K": [1.5, 1.6, 1.9, 3.5], "600 K": [2.7, 2.7, 2.9, 3.5], "900 K": [3.3, 3.3, 3.3, 3.6]}, "highest_power_factor_over_relaxation_time_1e10_W_per_m_K2_s": {"300 K": 19, "600 K": 51, "900 K": 82}, "doping_at_that_power_factor_per_cm3": {"300 K": 1e+21, "600 K": 1e+21, "900 K": 1e+21}, "seebeck_coefficient_at_that_power_factor_microvolt_per_K": {"300 K": 99, "600 K": 166, "900 K": 214}, "with_a_coefficient_of_at_least_100_microvolt_per_K": {"highest_power_factor_over_relaxation_time_1e10_W_per_m_K2_s": {"300 K": 19}, "doping_at_that_power_factor_per_cm3": {"300 K": 1e+21}, "seebeck_coefficient_at_that_power_factor_microvolt_per_K": {"300 K": 100}}, "gap_of_these_bands_eV": 3.25}, "ground_state": {"method": "r²SCAN", "program": "dft", "energy_above_hull_meV_per_atom": 0, "magnetic_order": "none"}, "notes_on_the_results": {"notes": ["The bands are r²SCAN's, corrected by a fit to HSE06's own levels at 61 k-points. Near the edges the fit misses a point that is left out of it by about 1 meV, on average.", "The bands have a gap of 3.25 eV, against a gap of 2.77 eV in r²SCAN with spin–orbit coupling.", "Within 0.3 eV of their top, the valence bands have maxima at Γ (one valley), at Γ (one valley, 0.09 eV lower) and at Γ (one valley, 0.10 eV lower).", "The highest power factor is sought among the dopings of 10¹⁷ to 10²¹ per cm³ that give the coefficient the carriers' own sign, and leave the Fermi level within 0.5 eV of the gap. At 300, 600 and 900 K it is still rising at one of those limits. At 300 K its coefficient is under 100 μV/K in size, so the carriers' own conduction of heat would leave a poor thermoelectric."], "on_the_method": {"known_error": "In our only tests with gaps over 1 eV in r²SCAN, on three oxides and TiCoSb, whose gaps reach 2.2 eV, it fell short of all 14 measured coefficients, typically by a third."}}, "run_times": {"this_property": ["r²SCAN+SOC single point with band energies, 3 runs (5 atoms, 196 k-points): from 7 s (bands at 15 k-points) to 18 s (bands at 76 k-points) on 4 vCPUs (AMD EPYC), summing to 32 s.", "r²SCAN+SOC single point with band energies (5 atoms, 196 k-points, bands at 130 k-points): 9 s on 16 vCPUs (AMD EPYC).", "Gaussian-process model of a hybrid's correction to the bands, 3 runs: 1 to 2 s each on 4 vCPUs (AMD EPYC), summing to 4 s.", "HSE06+SOC single point with band energies, 2 runs (5 atoms, 81 k-points, light settings): 22 s (bands at 20 k-points) and 28 s (bands at 28 k-points) on 16 vCPUs (AMD EPYC).", "BoltzTraP2, band interpolation and Boltzmann transport (5 atoms, 6 bands, 149 irreducible k-points): 8 s on 4 vCPUs (AMD EPYC).", "BoltzTraP2, band interpolation and search for valleys (5 atoms, 6 bands, 149 irreducible k-points): 5 s on 4 vCPUs (AMD EPYC).", "Together these used 19 vCPU-minutes."]}}